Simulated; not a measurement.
{"formula": "Ba2CuZn6Ga", "space_group": "R-3m", "property": "Bader charges", "method": {"name": "r²SCAN, with Bader's analysis of the density", "program": "our DFT code", "known_error": "In our tests on over 100 crystals, our DFT code's and VASP's mean charges of an element differed by 0.01 e in the median, and by about 0.3 e at most, in perchlorates, where our DFT code's match a calculation with all the electrons."}, "notes": ["A Bader charge is not an oxidation state: in a salt it's usually smaller, and in an alloy it also counts how the atoms share the space.", "Our own script averages the atoms' charges, and gives any maximum of the density on a bond between two like atoms of a non-metal or metalloid to those atoms.", "Electrons between the atoms, as in an electride, count as an atom's unless the density has a maximum there."], "structure": {"cell": {"a": 6.497, "c": 17.663}, "sites": [["Ba", "6c", 0, 0, 0.204], ["Cu", "3a", 0, 0, 0], ["Zn", "18h", 0.1336, 0.8664, 0.6231], ["Ga", "3b", 0, 0, 0.5]], "relaxed_in": "r²SCAN", "starting_structure": "a calculated one from the Alexandria database"}, "values": {"mean_charges_e": {"Ba": 1.19, "Cu": -0.52, "Zn": -0.21, "Ga": -0.6}, "mean_basin_volumes_Å3": {"Ba": 28.5, "Cu": 17.3, "Zn": 19.3, "Ga": 25.1}}, "ground_state": {"method": "r²SCAN", "program": "our DFT code", "energy_above_hull_meV_per_atom": 48, "magnetic_order": "none"}, "run_times": {"this_property": ["Our DFT code, r²SCAN single point with Bader charges (10 atoms, 432 k-points): 29 s on 4 vCPUs (AMD EPYC)."]}}